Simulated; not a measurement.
{"fragment": "AlCpCl2", "formula": "AlC5H5Cl2", "abbreviations": {"Cp": "cyclopentadienyl, C5H5"}, "face": "RuAl(100)", "about": "Part of a network of reactions for the thermal atomic layer deposition of RuAl on itself. The slab was cut from the crystal at rev-vdW-DF2's lattice (a = 2.993 Å), and is 8.8 Å thick, with its lowest 57% of atoms held and Al outermost. In rev-vdW-DF2 it had the lowest surface energy of 8 endings of 5 low-index faces that aren't polar, each in its smallest cell, at chemical potentials midway between those of the film's equilibria with its two neighbouring solids. In rev-vdW-DF2's tests of this slab with Cl, CO and an adatom, a finer k-mesh than the energies' moved an energy of adsorption by up to 0.02 eV (0.9%), a wider cell (where the site was the same) by 0.02 eV (0.9%), and more held layers by 0.02 eV (1.2%), where the percentages are of those energies' mean size.", "method": "Plane-wave PAW DFT. rev-vdW-DF2 made the structures and vibrations, from starts that learned potentials proposed, and r²SCAN+rVV10, optB88-vdW and RPBE are single points on those structures. optB88-vdW is close kin to rev-vdW-DF2, so their agreement shows little, and RPBE has no dispersion, so it binds large fragments too weakly. A star marks what is adsorbed. Each fragment is alone in its cell on a clean face, where a film that grows is crowded and rough. Energies are electronic, with no zero-point energy unless they say so. The slab is Al48Ru36, with its lowest 48 atoms held, in a cell of 1.07 nm² by 25 Å, with a dipole correction. Its k-mesh is 2×2 shifted for structures and 3×3 for energies, which are extrapolated from a Gaussian smearing of 0.2 eV. Each energy had a search for lower electronic states. rev-vdW-DF2's also tested for a magnet, and the other methods have spin only where it found one. Free molecules and solids were relaxed in rev-vdW-DF2 too, in cells and meshes of their own, and each method has one cutoff for them and the slab. Atoms count as bonded within 1.22 times the sum of their covalent radii plus 0.1 Å, and hollows of different stacking aren't told apart. Wavenumbers are with the slab held still, so by the reduced mass the stretch of a bond to one of its atoms is too low, by up to about half where that atom is much the lighter.", "search": "The learned potential PET-MAD relaxed 112 starts, which were made by docking it at random sites. It then tried 96 changes to the lowest. Another learned potential relaxed 144 more starts. DFT relaxed 4 of the proposed structures.", "known_errors": ["Against 9 binding energies of H, O and small molecules on Ru, Rh and Ir, derived from measurements, the mean absolute error was 0.33 eV (29% of the mean size) in rev-vdW-DF2, 0.49 (43%) in r²SCAN+rVV10, 0.33 (29%) in optB88-vdW and 0.29 (25%) in RPBE. In rev-vdW-DF2, all of them were too strong. RPBE's error is mostly that of NH₃ and two alkanes, which it binds too weakly or not at all. In rev-vdW-DF2, 7 differences between them of over 0.2 eV (0.61 on average) were 25% off, and 100% had the right sign. So rev-vdW-DF2 missed our pass mark (0.2 eV and 25%, with differences under 50% off and 85% right in sign). Trends between faces are barely tested. No measured case had a halogen, a precursor or a large ligand, or was on Mo or a compound.", "In all 26 whole reactions that were checked against tabulated enthalpies (of metal halides, carbonyls and RuO₄), all four methods put the way from the gaseous precursor to the film too far uphill, by a mean 1.6 to 1.9 eV a molecule (47% to 57% of the mean size). Their spread doesn't show this error, and how it's shared among the steps is unknown.", "A random 75 early fragments were searched again, about three times as hard and from another seed. In rev-vdW-DF2 that found a state over 0.1 eV lower (3% of a mean formation energy) in 6 of them, by at most 0.8 eV. The larger ones among them had had about 50 to 65 starts on PET-MAD, where later ones have 112."], "first_starts_that_became_something_else_on_PET-MAD": {"AlCpCl* + Cl*": 18, "Al(CHCHCHCHCH)Cl2*": 1, "Al(Cp)* + 2 Cl*": 1, "Al(CHCHCHCHCH)Cl* + Cl*": 1, "others": 1}, "adsorption_energy_eV": {"reaction": "AlCpCl2(g) → AlCpCl2*", "rev-vdW-DF2": -2.45, "r²SCAN+rVV10": -2.42, "optB88-vdW": -2.57, "RPBE": -1.23, "range": "1.34 eV, 62% of their mean size (0.15 eV without RPBE)", "signs": "agree"}, "formation_energy_eV": {"reaction": "Al(solid) + 5 CH4(g) + 2 HCl(g) → AlCpCl2* + 8.5 H2(g)", "rev-vdW-DF2": 1.2, "r²SCAN+rVV10": 1.8, "optB88-vdW": 0.85, "RPBE": 3.19, "range": "2.34 eV, 133% of their mean size (0.95 eV without RPBE)", "signs": "agree"}, "desorption": {"about": "Whole, by detailed balance with an ideal gas, assuming that every collision sticks with no barrier, on 15 sites a nm². It may react sooner. The adsorbate's atoms vibrate harmonically on a rigid slab, with imaginary modes and those under 50 cm⁻¹ raised to that, which understates the entropy of what is loosely bound.", "°C": [200, 300, 400], "rev-vdW-DF2_zero_point_change_on_adsorbing_eV": -0.02, "free_energy_of_adsorption_at_10_Pa_eV": {"rev-vdW-DF2": [-1.09, -0.81, -0.53], "r²SCAN+rVV10": [-1.05, -0.77, -0.5], "optB88-vdW": [-1.21, -0.93, -0.65], "RPBE": [0.13, 0.41, 0.69]}, "log10_rate_constant_per_s": {"rev-vdW-DF2": [-7.8, -3.3, -0.3], "r²SCAN+rVV10": [-7.4, -3.0, 0.0], "optB88-vdW": [-9.0, -4.4, -1.2], "RPBE": [5.2, 7.4, 8.9], "range": [14.2, 11.8, 10.1], "range_without_RPBE": [1.6, 1.4, 1.2]}}, "in_rev-vdW-DF2": {"bonded": "Al to 4 Al and 1 Ru; Cl to 1 Al (×2)", "bonds_to_the_slab_Å": {"Al1–Ru(s)": [2.46], "Al1–Al(s)": [2.77, 2.77, 2.94, 2.95], "Cl12–Al(s)": [2.41], "Cl13–Al(s)": [2.4]}, "own_bonds_Å": {"Al1–C4": 2.06, "C2–C4": 1.46, "C4–C6": 1.46, "C6–C8": 1.39, "C2–C10": 1.39, "C8–C10": 1.43, "Al1–Cl12": 2.35, "Al1–Cl13": 2.35}, "bader_charge_e": -0.45, "bader_charges_e": {"Al1": 2.04, "C2": -0.11, "C4": -0.51, "C6": -0.11, "C8": -0.07, "C10": -0.07, "Cl12": -0.89, "Cl13": -0.89}, "work_function_eV": {"clean": 3.36, "with_it": 3.76}, "d_band_centre_of_the_bonded_atoms_when_clean_eV": -1.24, "largest_move_of_a_slab_atom_Å": 0.61, "wavenumbers_cm-1": "38 57 73 83 107 121 134 172 176 181 193 214 314 318 421 587 642 722 753 768 815 819 861 889 972 983 1036 1051 1103 1221 1299 1374 1398 1464 3034 3061 3077 3118 3122", "poses_and_their_eV_above_it_on_the_structures_mesh": [["Al to 4 Al and 1 Ru; Cl to 1 Al (×2)", 0.0], ["Al to 4 Al and 1 Ru; C to 1 Al (×2); Cl to 1 Al (×2)", 0.17], ["Al to 3 Al and 1 Ru; C to 1 Al (×3); Cl to 1 Al (×2)", 0.18], ["Al to 4 Al and 1 Ru; C to 1 Al (×2); Cl to 1 Al (×2)", 0.36]], "structure_Å": "Al1 0.00 0.00 1.81; C2 2.42 -0.20 3.22; H3 2.73 0.83 3.36; C4 1.07 -0.70 3.43; H5 0.42 -0.26 4.19; C6 1.14 -2.14 3.24; H7 0.32 -2.83 3.39; C8 2.45 -2.47 2.91; H9 2.83 -3.48 2.74; C10 3.24 -1.28 2.90; H11 4.31 -1.23 2.72; Cl12 -2.12 -0.64 2.58; Cl13 -0.23 2.21 2.57; Ru(s) 0.11 -0.07 -0.65; Al(s) -0.34 2.21 0.17; Al(s) -2.17 -0.54 0.17; Al(s) 0.58 -2.32 0.09; Al(s) 2.37 0.36 0.10"}, "run_times": ["a search for a fragment's poses with the learned potential PET-MAD (97 atoms): 1,032 s on 16 vCPUs (AMD EPYC).", "relaxations with a learned potential, and not DFT (97 atoms): 26 s on one shared H100.", "rev-vdW-DF2 relaxation of a slab, 5 runs (84 to 97 atoms): 28 to 289 s each on 16 vCPUs (AMD EPYC).", "rev-vdW-DF2 single point on a slab, with a search for lower electronic states, 3 runs (84 to 97 atoms): 19 to 205 s each on 16 vCPUs (AMD EPYC).", "r²SCAN+rVV10 single point on a slab, with a search for lower electronic states, 2 runs (84 to 97 atoms): 89 to 107 s each on 16 vCPUs (AMD EPYC).", "optB88-vdW single point on a slab, with a search for lower electronic states, 2 runs (84 to 97 atoms): 42 to 59 s each on 16 vCPUs (AMD EPYC).", "RPBE single point on a slab, with a search for lower electronic states, 2 runs (84 to 97 atoms): 21 to 36 s each on 16 vCPUs (AMD EPYC).", "rev-vdW-DF2 force constants of an adsorbate by finite differences in the DFT code, 3 runs (97 atoms): 250 to 604 s each on 16 vCPUs (AMD EPYC, Intel Xeon)."]}